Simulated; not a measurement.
{"formula": "Ni3Al", "space_group": "Pm-3m", "property": "relaxed structure and ground state", "method": {"name": "r²SCAN0", "program": "dft", "in_general": "The crystal is relaxed with density functional theory in a plane-wave PAW code, using r²SCAN0, a hybrid of r²SCAN with a quarter of exact exchange, with spin. DFT starts from a learned potential's guess (PET-MAD or PET-OMat) where that lies near the starting structure, and from the starting structure too where the guess goes far. A few collinear magnetic orders are tried wherever a moment survives, and the relaxation keeps the starting symmetry unless such an order lowers it. All this is at 0 K, for perfectly ordered crystals, without zero-point energy, spin–orbit coupling, a Hubbard U or long-range dispersion forces. Here r²SCAN relaxes each crystal first and searches its magnetic orders. r²SCAN0 then relaxes it again on a coarser k-mesh, and its energy is corrected to the usual mesh by the change that r²SCAN shows between the two. In HSE06, where we tested it, that leaves an error of about 2 meV per atom in an insulator, and up to 20 in a metal. Where both functionals give a crystal no moments and a gap of over 0.15 eV, and r²SCAN shows that the coarser mesh displaces its structure, that is corrected in the same way.", "caveats": ["Elemental Ni's magnetic order and energy are in doubt, since its d orbitals have several states. In our tests in HSE06, a ferromagnet of lower symmetry lay 0.05 eV per atom below the cubic one that was compared.", "In a magnetic alloy or element, r²SCAN0 has several states of the d orbitals, and one of lower symmetry may lie below this one. In our tests in HSE06 one did in four of eight such metals, by 0.04 to 0.21 eV per atom."]}, "notes": ["In a magnetic alloy or element, r²SCAN0 has several states of the d orbitals, and one of lower symmetry may lie below this one. In our tests in HSE06 one did in four of eight such metals, by 0.04 to 0.21 eV per atom.", "r²SCAN0 began from r²SCAN's result, and ran on a coarser k-mesh. Its energy is corrected to the usual mesh by the change that r²SCAN shows between the two, which in a metal leaves it uncertain by 5 to 20 meV per atom.", "Elemental Ni's magnetic order and energy are in doubt, since its d orbitals have several states. In our tests in HSE06, a ferromagnet of lower symmetry lay 0.05 eV per atom below the cubic one that was compared."], "structure": {"cell": {"a": 3.522}, "sites": [["Ni", "3c", 0, 0.5, 0.5], ["Al", "1a", 0, 0, 0]], "relaxed_in": "r²SCAN0", "starting_structure": "a calculated one from the Materials Project", "before_relaxation": {"space_group": "Pm-3m", "cell": {"a": 3.523}, "sites": [["Ni", "3c", 0, 0.5, 0.5], ["Al", "1a", 0, 0, 0]]}}, "values": {"volume_Å3_per_atom": 10.92, "density_g_per_cm3": 7.72, "formation_energy_eV_per_atom": -0.396, "band_gap_eV": 0.0, "magnetic_order": "ferromagnetic", "net_spin_moment_μB_per_formula_unit": 1.27, "largest_atomic_spin_moment_μB": 0.62}, "notes_on_the_results": {"notes": ["Relaxed Ni₃Al: space group Pm-3m, 4 atoms in the primitive cell, 10.92 Å³ per atom, 7.72 g/cm³", "Neighbours: Ni has 8 Ni at 2.49 Å and 4 Al at 2.49 Å [cuboctahedron]. Al has 12 Ni at 2.49 Å [cuboctahedron]. The shortest Al–Al distance is 3.52 Å.", "Formation energy: −0.396 eV per atom, from fcc Ni (space group Fm-3m, antiferromagnetic in the lowest state that our search found in r²SCAN0, unlike the real metal) and fcc Al (space group Fm-3m).", "Magnetism: ferromagnetic, with a net moment of 1.27 μB per formula unit (μ₀M = 0.338 T). The moments within atomic spheres, whose radii are about 0.4 of each atom's shortest bond and so grow with it, are Ni 0.62, Al −0.09 μB. This order is the lowest that a search in r²SCAN found from eight collinear starts. In r²SCAN itself, the state without moments lies 27 meV per Ni above parallel spins.", "r²SCAN had relaxed the crystal to 10.96 Å³ per atom.", "Band gap (r²SCAN0): none, so it is a metal."]}, "run_times": {"this_calculation": ["r²SCAN single point, 14 runs: from 4 s (4 atoms, 256 k-points, spin-polarised) to 2.6 min (8 atoms, 432 k-points, spin-polarised, light settings) on 4 vCPUs, summing to 6.3 min.", "r²SCAN single point (16 atoms, 256 k-points, spin-polarised, light settings): 8 s on 16 vCPUs (Intel Xeon).", "r²SCAN relaxation, 2 runs (4 atoms, 4 steps): 14 s (864 k-points, spin-polarised) and 21 s (4,394 k-points) on 4 vCPUs (Intel Xeon).", "r²SCAN relaxation (4 atoms, 4,394 k-points, spin-polarised, 3 steps): 27 s on 16 vCPUs (Intel Xeon).", "r²SCAN0 single point, 3 runs (4 atoms, 500 k-points): from 46 s to 2.2 min (spin-polarised) on 16 vCPUs (Intel Xeon), summing to 4.5 min.", "r²SCAN0 relaxation (4 atoms, 500 k-points, spin-polarised, 4 steps): 2.5 min on 16 vCPUs (Intel Xeon).", "Together these used 2.5 vCPU-hours."]}}